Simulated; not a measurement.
{"series": "Loss of OAc from MMe2(OAc) as a radical, in the gas", "what_changes": "the central atom, M", "about": "These values are gathered from the members' own records, and the series may have further members that aren't given here. A pair of members is compared in the methods that have both. The methods disagree on it if two put it in opposite orders, each by more than any stated margin, and it's otherwise too close to tell if one is within that margin. Signs are counted likewise. A percentage is null where the mean size is within the margin. Agreement between methods doesn't show that they're right.", "quantities": [{"quantity": "the reaction's enthalpy at 298 K, in kJ/mol", "methods_and_checks": ["Single points, in Gaussian bases, on PBE0-D3(BJ) structures, with shared vibrational and spin–orbit terms. CCSD(T) is in a triple-zeta basis, with MP2's correction to quadruple zeta. A member may never have been made. The check that follows covers only the members that are marked as within it. On 36 measured main-group bond enthalpies (nearly all to H, halogens or alkyls, and none of them to Ga or In), ωB97M-V is off by a mean of 10 kJ/mol (3.1%), and passes the marks that were set beforehand."], "members": [{"member": "BMe2(OAc)", "note": "The DFT code warned of OAc in CCSD(T) (other roots, reference not lowest), so that method's value is less sure.", "ωB97M-V": 570.1, "PBE0-D3(BJ)": 535.7, "r²SCAN-D4": 510.0, "ωB97M(2)": 564.3, "CCSD(T)": 563.3}, {"member": "AlMe2(OAc)", "note": "The DFT code warned of OAc in CCSD(T) (other roots, reference not lowest), so that method's value is less sure.", "ωB97M-V": 599.9, "PBE0-D3(BJ)": 557.0, "r²SCAN-D4": 546.1, "ωB97M(2)": 589.6, "CCSD(T)": 592.2}, {"member": "GaMe2(OAc)", "note": "The DFT code warned of OAc in CCSD(T) (other roots, reference not lowest), so that method's value is less sure.", "ωB97M-V": 493.7, "PBE0-D3(BJ)": 466.3, "r²SCAN-D4": 454.4, "ωB97M(2)": 495.8, "CCSD(T)": 499.3}, {"member": "InMe2(OAc)", "note": "The DFT code warned of OAc in CCSD(T) (other roots, reference not lowest), so that method's value is less sure.", "ωB97M-V": 454.3, "PBE0-D3(BJ)": 423.1, "r²SCAN-D4": 411.3, "ωB97M(2)": 452.8, "CCSD(T)": 452.9}], "agreement": {"margin": 4.0, "all methods": {"on_each_member's_sign": {"agree": 4, "disagree": 0}, "on_each_pair's_order": {"agree": 6, "disagree": 0}}, "PBE0-D3(BJ) against ωB97M-V": {"on_each_member's_sign": {"agree": 4, "disagree": 0}, "on_each_pair's_order": {"agree": 6, "disagree": 0}, "mean_difference": -34.0, "mean_absolute_difference_as_percent_of_the_mean_size": 6.4, "mean_absolute_difference_in_changes_between_members_as_percent_of_their_mean_size": 9.7}, "r²SCAN-D4 against ωB97M-V": {"on_each_member's_sign": {"agree": 4, "disagree": 0}, "on_each_pair's_order": {"agree": 6, "disagree": 0}, "mean_difference": -49.0, "mean_absolute_difference_as_percent_of_the_mean_size": 9.3, "mean_absolute_difference_in_changes_between_members_as_percent_of_their_mean_size": 14.3}, "ωB97M(2) against ωB97M-V": {"on_each_member's_sign": {"agree": 4, "disagree": 0}, "on_each_pair's_order": {"agree": 6, "disagree": 0}, "mean_difference": -3.88, "mean_absolute_difference_as_percent_of_the_mean_size": 0.9, "mean_absolute_difference_in_changes_between_members_as_percent_of_their_mean_size": 8.1}, "CCSD(T) against ωB97M-V": {"on_each_member's_sign": {"agree": 4, "disagree": 0}, "on_each_pair's_order": {"agree": 6, "disagree": 0}, "mean_difference": -2.58, "mean_absolute_difference_as_percent_of_the_mean_size": 1.0, "mean_absolute_difference_in_changes_between_members_as_percent_of_their_mean_size": 8.8}}}]}